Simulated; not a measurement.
{"formula": "Ba3CaRu2O9", "space_group": "P6_3/mmc", "property": "electric field gradients and quadrupole couplings", "method": {"name": "r²SCAN", "program": "dft", "known_error": "In our tests on 74 crystals, none a known magnet or with a U, 83 quadrupole couplings lay typically 10% from the measured ones, but small ones can be far off, and in four salts with nearly degenerate d orbitals Fe's Mössbauer splittings were mostly 1.6 to 3 times too large."}, "notes": ["The gradients are for atoms at rest. Vzz is the tensor's principal value of largest size. A coupling is the size of eQVzz/h, for the isotope's tabulated quadrupole moment Q (Stone, IAEA, INDC(NDS)-0833, 2021). A site's number counts its element's sites in the structure's order.", "The gradients are those of the magnetic state, whose order, uneven filling of the orbitals or slight distortion can give a site a gradient or an asymmetry that the structure's symmetry forbids. Where it makes a site's atoms differ, the largest is given. An NQR line leaves out the hyperfine field of that order, which would split it.", "The remaining notes are on the crystal's structure and ground state.", "r²SCAN can choose the wrong magnetic order, or give one to a crystal that really has none."], "caution": "The crystal's structure or ground state is in some doubt; see the notes after the results.", "values": {"sites": {"Ba1": {"Vzz_1e21_V_per_m2": 2.92, "asymmetry": 0.0, "isotope": "137Ba", "quadrupole_coupling_size_MHz": 16.7, "highest_NQR_line_MHz": 8.34}, "Ba2": {"Vzz_1e21_V_per_m2": 2.93, "asymmetry": 0.0, "isotope": "137Ba", "quadrupole_coupling_size_MHz": 16.7, "highest_NQR_line_MHz": 8.35}, "Ca": {"Vzz_1e21_V_per_m2": 0.077, "asymmetry": 0.0, "isotope": "43Ca", "quadrupole_coupling_size_MHz": 0.076, "highest_NQR_line_MHz": 0.016}, "Ru": {"Vzz_1e21_V_per_m2": -0.3, "asymmetry": 0.0, "isotope": "101Ru", "quadrupole_coupling_size_MHz": 3.35, "highest_NQR_line_MHz": 1.01}, "O1": {"Vzz_1e21_V_per_m2": -5.71, "asymmetry": 0.03, "Vzz_axis": "at right angles to c", "isotope": "17O", "quadrupole_coupling_size_MHz": 3.54, "highest_NQR_line_MHz": 1.06}, "O2": {"Vzz_1e21_V_per_m2": 5.26, "asymmetry": 0.11, "Vzz_axis": "towards a neighbouring Ru", "isotope": "17O", "quadrupole_coupling_size_MHz": 3.25, "highest_NQR_line_MHz": 0.974}}}, "structure": {"cell": {"a": 5.906, "c": 14.592}, "sites": [["Ba", "2b", 0, 0, 0.25], ["Ba", "4f", "1/3", "2/3", 0.0954], ["Ca", "2a", 0, 0, 0], ["Ru", "4f", "1/3", "2/3", 0.6585], ["O", "6h", 0.5155, 0.031, 0.25], ["O", "12k", 0.1779, 0.3558, 0.5896]], "relaxed_in": "r²SCAN", "starting_structure": "a measured one from the Crystallography Open Database"}, "ground_state": {"method": "r²SCAN", "program": "dft", "energy_above_hull_meV_per_atom": 0, "magnetic_order": "antiferromagnetic"}, "notes_on_the_results": {"notes": ["By Löwdin's projections, O1's p orbital along the axis of Vzz holds 1.73 electrons, and the two across it 1.60 each on average; O2's p orbital along the axis of Vzz holds 1.54 electrons, and the two across it 1.68 each on average. These counts move charge from anions to cations, so they compare only between sites with like neighbours, and to about 0.03 electron. In our tests an imbalance of under 0.2 electron followed the gradient poorly.", "The remaining notes are on the crystal's structure and ground state.", "Without a U, the gap in r²SCAN of a compound with moments on an open d shell can be several times too narrow.", "The ground state leaves out spin–orbit coupling, which is strong on Ru, and can change or remove the moments, and with them the order and any gap."]}, "run_times": {"this_property": ["r²SCAN single point with electric field gradients (30 atoms, 147 k-points, spin-polarised): 33 s on 16 vCPUs (AMD EPYC).", "r²SCAN single point (30 atoms, 147 k-points, spin-polarised): 45 s on 16 vCPUs (AMD EPYC).", "Together these used 21 vCPU-minutes."]}}